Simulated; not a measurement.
{"formula": "NbV2Mo", "space_group": "Pmma", "property": "electric field gradients and quadrupole couplings", "method": {"name": "r²SCAN", "program": "dft", "known_error": "In our tests on 74 crystals, 83 quadrupole couplings of various elements lay typically 10% from the measured ones, and within 25% four times in five, though small ones can be far off."}, "notes": ["The gradients are for atoms at rest. Vzz is the tensor's principal value of largest size. A coupling is the size of eQVzz/h, for the isotope's tabulated quadrupole moment Q (Stone, IAEA, INDC(NDS)-0833, 2021). A site's number counts its element's sites in the structure's order."], "caution": "Some of these results are doubtful; see the notes after them.", "structure": {"cell": {"a": 3.126, "b": 4.409, "c": 8.725}, "sites": [["Nb", "2e", 0.25, 0, 0.1389], ["V", "2e", 0.25, 0, 0.6075], ["V", "2f", 0.25, 0.5, 0.3851], ["Mo", "2f", 0.25, 0.5, 0.867]], "relaxed_in": "r²SCAN", "starting_structure": "a calculated one from the Alexandria database"}, "values": {"sites": {"Nb": {"Vzz_1e21_V_per_m2": 1.58, "asymmetry": 0.55, "Vzz_axis": "along a", "isotope": "93Nb", "quadrupole_coupling_size_MHz": 12.2, "highest_NQR_line_MHz": 1.99}, "V1": {"Vzz_1e21_V_per_m2": 1.26, "asymmetry": 0.27, "isotope": "51V", "quadrupole_coupling_size_MHz": 1.59, "highest_NQR_line_MHz": 0.337}, "V2": {"Vzz_1e21_V_per_m2": -0.41, "asymmetry": 0.16, "isotope": "51V", "quadrupole_coupling_size_MHz": 0.521, "highest_NQR_line_MHz": 0.111}, "Mo": {"Vzz_1e21_V_per_m2": 4.31, "asymmetry": 0.86, "isotope": "95Mo", "quadrupole_coupling_size_MHz": 2.29, "highest_NQR_line_MHz": 0.62}}}, "ground_state": {"method": "r²SCAN", "program": "dft", "energy_above_hull_meV_per_atom": 70, "magnetic_order": "none"}, "notes_on_the_results": {"notes": ["By Löwdin's projections, Nb's d orbitals hold 4.42 electrons, and dxy + dx²−y² − (dxz + dyz)/2 − dz² is +0.02, with z along the axis of Vzz. These counts move charge from anions to cations, so they compare only between sites with like neighbours, and to about 0.03 electron. A positive imbalance makes Vzz more positive, but uneven p orbitals, which aren't counted, often outweigh it.", "At V1, V2 and Mo, a coarser mesh of k-points may change the gradient by up to a quarter, or by 0.04 × 10²¹ V/m² where it is small.", "Where the asymmetry is near 1, Vzz's sign and axis say little."]}, "run_times": {"this_property": ["r²SCAN single point with electric field gradients, 2 runs (8 atoms): 11 s (1,500 k-points) and 22 s (3,276 k-points) on 16 vCPUs (Intel Xeon).", "r²SCAN single point (8 atoms, 704 k-points): 25 s on 4 vCPUs (Intel Xeon).", "Together these used 10 vCPU-minutes."]}}